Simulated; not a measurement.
{"material": "amorphous Mg₀.₉Be₀.₁O₁ on GaN", "family": "amorphous insulators on GaN and silicon carbide", "design": {"channel": "GaN", "host": "Mg", "guest": "Be", "share": 0.1, "nitrogen": 0}, "what": "one cell of amorphous Mg₀.₉Be₀.₁O₁", "formula": "Be7Mg60O67", "method": "Quenched from the melt with the learned potential PET-MAD, which also gave the vibrations, and relaxed with its cell in r²SCAN (our DFT code). The gap with vibrations is from one snapshot, so its difference from the gap at rest is noisy. A gap is at Γ. It passes over one filled level for every 20 anions, and up to as many empty ones that are spread over fewer than ten atoms. The optical permittivity is from r²SCAN in VASP.", "check_against_measurements": {"summary": "Barriers for holes were compared with 18 photoemission values from three groups, mostly of simple oxides on GaN. A change of insulator within one group's values was 0.63 eV off, against 1.03 eV for predicting no change, but among the metal oxides alone it was hardly better than predicting no change. Barriers for electrons failed the same check (1.6 eV off, no better than no change), and oxynitrides, the interface's own dipole and the other properties are unchecked.", "properties": {"barrier for holes": {"bar": "missed, with an error in a change of 0.63 eV, where 0.5 was allowed and predicting no change gives 1.03", "least_change_taken_as_resolved": "0.65 eV"}}, "failed": {"barrier for electrons": "an error in a change of 1.63 eV, against a bar of 0.50 and 1.60 for predicting no change"}}, "known_limit": "Against 12 measured cases on GaN and SiC, ten of this method's conduction edges were within about 0.8 eV, as often high as low. MgO's was about 3 eV too low, and that of an oxide of Al and Ti 1.5 eV too high. So a change in the barrier for electrons between insulators was no better than predicting none.", "caveats": ["By our own rule, a cell is partly crystallised if its cations' strongest Bragg peak is over half a perfect crystal's. Glassy ones have 0.15 to 0.4 of it, and some lie between.", "The hybrid's gaps of these glasses can miss those of real films by about 2 eV either way. Silica's is 9.9 eV against a measured 8.9 (Afanas'ev and Stesmans, 2000), and MgO's barriers on GaN are 2.3 eV for holes and 0.1 for electrons, against a measured 1.2 and 2.8 (Supardan and colleagues, 2019)."], "quench_ps": 15.0, "partly_crystallised": false, "density_g_cm3": 2.889, "optical_permittivity_zz": 2.863, "gap_ev": {"r2scan": 3.552, "hse06": 4.491, "dielectric_dependent_pbe0": 6.147, "dielectric_dependent_pbe0_with_vibrations": 5.805}, "cations": {"Be": {"anions_around": 3.286, "median_bond_angstrom": 1.582}, "Mg": {"anions_around": 4.667, "median_bond_angstrom": 2.027}}, "largest_force_left_ev_angstrom": 0.037, "structure_from_learned_potential": {"lattice_angstrom": [[11.445, 0.0, 0.0], [0.0, 11.445, 0.0], [0.0, 0.0, 11.445]], "sites_fractional": [["Mg", 0.2362, 0.1347, 0.0238], ["Mg", 0.4799, 0.017, 0.0446], ["O", 0.7607, 0.2048, 0.2928], ["O", 0.0478, 0.8765, 0.3844], ["O", 0.4739, 0.9856, 0.5434], ["O", 0.3168, 0.5202, 0.2175], ["Mg", 0.8216, 0.3837, 0.3218], ["Mg", 0.5881, 0.4762, 0.8283], ["Mg", 0.9992, 0.0382, 0.0716], ["O", 0.0356, 0.7031, 0.1692], ["O", 0.4893, 0.5553, 0.3921], ["Mg", 0.1446, 0.6245, 0.5527], ["O", 0.6694, 0.8539, 0.6464], ["Mg", 0.219, 0.2198, 0.7346], ["Mg", 0.7487, 0.9673, 0.0606], ["O", 0.3191, 0.2025, 0.6008], ["Mg", 0.0143, 0.4041, 0.0657], ["O", 0.2489, 0.7945, 0.1067], ["Mg", 0.6533, 0.9684, 0.5161], ["O", 0.4024, 0.4086, 0.9755], ["O", 0.8984, 0.8878, 0.0718], ["O", 0.707, 0.4948, 0.6972], ["O", 0.8119, 0.0312, 0.469], ["Mg", 0.6907, 0.2535, 0.9572], ["O", 0.1072, 0.5976, 0.7305], ["Mg", 0.4741, 0.3075, 0.0947], ["O", 0.5996, 0.8975, 0.9987], ["Mg", 0.0467, 0.4367, 0.7477], ["Mg", 0.9881, 0.7241, 0.6787], ["O", 0.399, 0.96, 0.1883], ["O", 0.8673, 0.7352, 0.809], ["Mg", 0.3379, 0.1328, 0.2818], ["Be", 0.6217, 0.9508, 0.8768], ["O", 0.3042, 0.6422, 0.8804], ["O", 0.8074, 0.2053, 0.8283], ["Mg", 0.4995, 0.8765, 0.667], ["Mg", 0.8683, 0.7365, 0.1474], ["Mg", 0.7544, 0.2013, 0.4637], ["Mg", 0.545, 0.7125, 0.4478], ["O", 0.753, 0.9831, 0.8562], ["Mg", 0.1108, 0.0066, 0.2968], ["O", 0.1999, 0.7842, 0.5866], ["Mg", 0.6268, 0.3429, 0.6199], ["Mg", 0.1462, 0.5722, 0.1973], ["O", 0.475, 0.6682, 0.1054], ["Mg", 0.3579, 0.0262, 0.812], ["Mg", 0.2245, 0.0796, 0.5307], ["Mg", 0.8672, 0.2208, 0.1608], ["O", 0.5978, 0.8602, 0.3821], ["Mg", 0.8435, 0.045, 0.3052], ["O", 0.9841, 0.1161, 0.2373], ["Mg", 0.9674, 0.9674, 0.5074], ["Mg", 0.7741, 0.6127, 0.891], ["Be", 0.8414, 0.0845, 0.8961], ["O", 0.4949, 0.6923, 0.6149], ["Be", 0.2551, 0.8655, 0.6755], ["O", 0.5827, 0.2909, 0.795], ["O", 0.6442, 0.1647, 0.5868], ["O", 0.3683, 0.7651, 0.3653], ["Mg", 0.9888, 0.2319, 0.878], ["O", 0.7115, 0.9744, 0.2253], ["O", 0.97, 0.6329, 0.5317], ["O", 0.7511, 0.6485, 0.0591], ["Mg", 0.3156, 0.5964, 0.3812], ["O", 0.963, 0.9019, 0.6655], ["Mg", 0.0551, 0.0251, 0.7401], ["Mg", 0.2174, 0.8325, 0.424], ["Mg", 0.478, 0.1595, 0.5262], ["Be", 0.7837, 0.6534, 0.3838], ["O", 0.8583, 0.3837, 0.1473], ["O", 0.1417, 0.6208, 0.373], ["Mg", 0.9904, 0.7191, 0.3581], ["Mg", 0.8219, 0.5037, 0.5506], ["O", 0.1634, 0.0127, 0.1318], ["Mg", 0.7264, 0.4785, 0.1011], ["O", 0.7129, 0.4321, 0.9377], ["Mg", 0.6187, 0.1272, 0.2346], ["O", 0.326, 0.2328, 0.1393], ["Mg", 0.4566, 0.5239, 0.5698], ["Mg", 0.2275, 0.3577, 0.9545], ["O", 0.218, 0.9981, 0.6946], ["O", 0.8653, 0.5538, 0.3399], ["O", 0.0987, 0.2471, 0.0108], ["O", 0.5745, 0.1677, 0.0669], ["Mg", 0.9872, 0.2521, 0.5763], ["Mg", 0.6642, 0.6741, 0.658], ["Be", 0.7031, 0.8623, 0.3026], ["Mg", 0.487, 0.548, 0.2217], ["O", 0.2647, 0.0004, 0.3837], ["O", 0.2808, 0.5119, 0.5441], ["O", 0.7086, 0.6411, 0.4921], ["Mg", 0.02, 0.4864, 0.3836], ["Mg", 0.4156, 0.3256, 0.8198], ["Mg", 0.5718, 0.3983, 0.3804], ["O", 0.8041, 0.7683, 0.3073], ["Be", 0.2764, 0.9377, 0.1078], ["O", 0.4838, 0.3531, 0.5206], ["Mg", 0.3114, 0.3402, 0.5037], ["O", 0.532, 0.014, 0.803], ["O", 0.9781, 0.0339, 0.893], ["Mg", 0.2732, 0.5272, 0.7318], ["Mg", 0.6015, 0.7254, 0.0107], ["O", 0.7189, 0.374, 0.4656], ["O", 0.9549, 0.3312, 0.4249], ["O", 0.0605, 0.115, 0.4833], ["O", 0.1619, 0.5077, 0.0286], ["Mg", 0.2752, 0.8118, 0.9225], ["O", 0.4956, 0.1347, 0.3508], ["Mg", 0.1292, 0.6175, 0.9004], ["O", 0.5857, 0.4129, 0.2], ["Mg", 0.3918, 0.7855, 0.1974], ["Mg", 0.2486, 0.3594, 0.2256], ["O", 0.9177, 0.3907, 0.6505], ["O", 0.0862, 0.4102, 0.2375], ["Mg", 0.8069, 0.8808, 0.7288], ["Mg", 0.3431, 0.5627, 0.0305], ["Mg", 0.4415, 0.9461, 0.3768], ["O", 0.359, 0.841, 0.7653], ["O", 0.4407, 0.4905, 0.7397], ["O", 0.9608, 0.4112, 0.8925], ["O", 0.3153, 0.1894, 0.8709], ["O", 0.0999, 0.7798, 0.9456], ["O", 0.8247, 0.1241, 0.0327], ["O", 0.3229, 0.9748, 0.9757], ["O", 0.6045, 0.6587, 0.8492], ["Mg", 0.8173, 0.3821, 0.7931], ["Mg", 0.0683, 0.2396, 0.3435], ["O", 0.2418, 0.2632, 0.3664], ["Mg", 0.4431, 0.674, 0.7816], ["Mg", 0.9503, 0.8524, 0.9154], ["Be", 0.1156, 0.772, 0.0845], ["O", 0.0545, 0.1953, 0.7233], ["Mg", 0.6504, 0.1346, 0.7519], ["O", 0.21, 0.3828, 0.784]]}, "structure_after_r2scan": {"lattice_angstrom": [[11.552, -0.07, -0.018], [-0.07, 11.129, -0.051], [-0.018, -0.051, 11.597]], "sites_fractional": [["Mg", 0.2377, 0.1289, 0.0231], ["Mg", 0.4796, 0.0153, 0.0499], ["O", 0.7636, 0.2061, 0.2929], ["O", 0.0448, 0.8765, 0.3825], ["O", 0.4732, 0.9839, 0.5419], ["O", 0.3171, 0.52, 0.2205], ["Mg", 0.8192, 0.3871, 0.3217], ["Mg", 0.5892, 0.4763, 0.8273], ["Mg", 0.0024, 0.0471, 0.0676], ["O", 0.0342, 0.7022, 0.1671], ["O", 0.4873, 0.5525, 0.394], ["Mg", 0.1429, 0.6257, 0.5546], ["O", 0.6711, 0.8574, 0.6468], ["Mg", 0.2203, 0.2121, 0.7341], ["Mg", 0.7485, 0.97, 0.0581], ["O", 0.3183, 0.2011, 0.5996], ["Mg", 0.0168, 0.4055, 0.068], ["O", 0.2494, 0.7833, 0.1059], ["Mg", 0.6545, 0.9693, 0.5156], ["O", 0.4061, 0.4087, 0.9757], ["O", 0.8993, 0.8933, 0.0717], ["O", 0.7084, 0.4986, 0.6978], ["O", 0.8127, 0.0296, 0.4649], ["Mg", 0.6933, 0.2541, 0.957], ["O", 0.1078, 0.5965, 0.7296], ["Mg", 0.4749, 0.3071, 0.0934], ["O", 0.5971, 0.8997, 0.9996], ["Mg", 0.0507, 0.4269, 0.7466], ["Mg", 0.9859, 0.7217, 0.6819], ["O", 0.3953, 0.9593, 0.1892], ["O", 0.8678, 0.7356, 0.8107], ["Mg", 0.3394, 0.1312, 0.2809], ["Be", 0.6195, 0.9502, 0.8787], ["O", 0.3039, 0.6393, 0.8794], ["O", 0.8062, 0.2063, 0.8259], ["Mg", 0.5006, 0.8787, 0.6676], ["Mg", 0.869, 0.741, 0.1495], ["Mg", 0.7575, 0.2015, 0.4625], ["Mg", 0.5459, 0.7123, 0.4495], ["O", 0.7501, 0.9819, 0.8603], ["Mg", 0.111, 0.9992, 0.2872], ["O", 0.2011, 0.7904, 0.583], ["Mg", 0.6295, 0.345, 0.6194], ["Mg", 0.1509, 0.5772, 0.1975], ["O", 0.4761, 0.6663, 0.1081], ["Mg", 0.3603, 0.024, 0.8161], ["Mg", 0.2226, 0.0755, 0.5288], ["Mg", 0.8677, 0.2228, 0.1629], ["O", 0.5961, 0.8617, 0.3796], ["Mg", 0.845, 0.0394, 0.303], ["O", 0.9856, 0.1151, 0.237], ["Mg", 0.9659, 0.9657, 0.5056], ["Mg", 0.7704, 0.6176, 0.8933], ["Be", 0.8399, 0.0857, 0.8948], ["O", 0.4966, 0.6935, 0.6157], ["Be", 0.255, 0.8694, 0.6756], ["O", 0.5811, 0.2911, 0.7931], ["O", 0.6477, 0.1625, 0.5853], ["O", 0.367, 0.7648, 0.3652], ["Mg", 0.9885, 0.2318, 0.8805], ["O", 0.7093, 0.9753, 0.2208], ["O", 0.9707, 0.6343, 0.5336], ["O", 0.7499, 0.6546, 0.0601], ["Mg", 0.3151, 0.5935, 0.3834], ["O", 0.9597, 0.9024, 0.6624], ["Mg", 0.0511, 0.028, 0.737], ["Mg", 0.2127, 0.826, 0.4194], ["Mg", 0.4788, 0.1606, 0.527], ["Be", 0.7822, 0.6574, 0.3836], ["O", 0.8596, 0.3899, 0.1477], ["O", 0.1429, 0.6259, 0.3746], ["Mg", 0.9858, 0.7162, 0.361], ["Mg", 0.8267, 0.5063, 0.5491], ["O", 0.1618, 0.0037, 0.1261], ["Mg", 0.727, 0.4813, 0.1003], ["O", 0.7157, 0.4359, 0.9361], ["Mg", 0.6194, 0.1308, 0.2357], ["O", 0.3271, 0.2299, 0.1379], ["Mg", 0.4542, 0.5231, 0.5715], ["Mg", 0.231, 0.3529, 0.9542], ["O", 0.2153, 0.0041, 0.7005], ["O", 0.869, 0.5596, 0.3422], ["O", 0.0975, 0.2391, 0.0125], ["O", 0.5774, 0.1678, 0.0675], ["Mg", 0.986, 0.2533, 0.5768], ["Mg", 0.6645, 0.6746, 0.6549], ["Be", 0.6989, 0.864, 0.2998], ["Mg", 0.486, 0.5459, 0.2248], ["O", 0.2613, 0.9992, 0.3802], ["O", 0.2793, 0.5111, 0.545], ["O", 0.7087, 0.6434, 0.4904], ["Mg", 0.0218, 0.4858, 0.3787], ["Mg", 0.4149, 0.3265, 0.8193], ["Mg", 0.5711, 0.3937, 0.3826], ["O", 0.8019, 0.7732, 0.3069], ["Be", 0.2769, 0.9309, 0.1067], ["O", 0.485, 0.3513, 0.5233], ["Mg", 0.3118, 0.3379, 0.5013], ["O", 0.5321, 0.0118, 0.8019], ["O", 0.9751, 0.0353, 0.8888], ["Mg", 0.2732, 0.5282, 0.7313], ["Mg", 0.5994, 0.7254, 0.014], ["O", 0.7189, 0.3762, 0.4653], ["O", 0.9533, 0.3317, 0.4256], ["O", 0.0606, 0.1169, 0.4912], ["O", 0.1671, 0.5046, 0.0316], ["Mg", 0.2721, 0.8083, 0.9194], ["O", 0.4961, 0.1413, 0.3504], ["Mg", 0.1269, 0.608, 0.9004], ["O", 0.588, 0.4118, 0.2017], ["Mg", 0.3898, 0.7813, 0.1998], ["Mg", 0.2451, 0.357, 0.2223], ["O", 0.9163, 0.3928, 0.6513], ["O", 0.0859, 0.4101, 0.2366], ["Mg", 0.8073, 0.8829, 0.7313], ["Mg", 0.3436, 0.5645, 0.0306], ["Mg", 0.4383, 0.9427, 0.3789], ["O", 0.3569, 0.8417, 0.7634], ["O", 0.4408, 0.4914, 0.7392], ["O", 0.967, 0.4155, 0.8933], ["O", 0.3138, 0.1879, 0.8733], ["O", 0.0989, 0.7766, 0.9461], ["O", 0.8272, 0.1312, 0.0295], ["O", 0.3254, 0.97, 0.9777], ["O", 0.6027, 0.6623, 0.8524], ["Mg", 0.8208, 0.3864, 0.7936], ["Mg", 0.0676, 0.2369, 0.3479], ["O", 0.2408, 0.2632, 0.3637], ["Mg", 0.4447, 0.6737, 0.7831], ["Mg", 0.9513, 0.8517, 0.9189], ["Be", 0.1148, 0.7707, 0.0826], ["O", 0.0536, 0.205, 0.7255], ["Mg", 0.6506, 0.134, 0.7498], ["O", 0.2137, 0.3813, 0.7873]]}, "run_times": ["r²SCAN and HSE06 on the channel's crystal in our DFT code (4 atoms): 11 s on 16 vCPUs (Intel Xeon).", "melt, quench and vibrations of the glass with PET-MAD, 6 runs (134 atoms): 1,960 to 3,167 s each on 4 vCPUs (AMD EPYC).", "r²SCAN relaxation of the glass in our DFT code, 6 runs (134 atoms): 152 to 632 s each on 16 vCPUs (AMD EPYC, Intel Xeon).", "levels of the glass in our DFT code, once with HSE06 and twice with dielectric-dependent PBE0, 6 runs (134 atoms): 310 to 673 s each on 16 vCPUs (AMD EPYC, Intel Xeon).", "melt and quench of the insulator on the channel with PET-MAD, 10 runs (317 atoms): 960 to 3,213 s each on 16 vCPUs (AMD EPYC, Intel Xeon).", "r²SCAN relaxation of the stack in our DFT code, 10 runs (407 atoms): 341 to 973 s each on 16 vCPUs (AMD EPYC, Intel Xeon)."]}